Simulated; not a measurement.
{"material": "amorphous SiO₂/largely crystalline HfO₂ with an oxide layer of 75% Y and 25% Sc", "family": "dipole layers between amorphous silica and largely crystalline hafnia", "design": {"dopant": "Y", "codopant": "Sc", "share": 25}, "added_cations_1e14_per_cm2": {"Sc": 1.81, "Y": 5.44}, "method": "Learned potentials made this structure. NEP89 quenched the two films, and PET-MAD relaxed them, and then, with every mass set to 25 u, melted the middle of the stack at 5000 K, held it at 3200 K for 4.5 ps, cooled it to 1400 K in 9 ps and then to 100 K, and relaxed it. r²SCAN at 500 eV (PAW, Γ point, dipole correction) then relaxed it for up to 12 steps, towards 0.12 eV/Å. Atoms tagged 0 stayed where the potentials put them, and those tagged 2 moved as one body. The undoped stacks' and crystalline oxides' values were calculated beforehand in the DFT code, with the same PAW files. A threshold shift is the vacuum step of a blank, which is the same stack with a layer of HfO₂, less this stack's.", "check_against_measurements": "This method missed its check: for six elements, differences between mean shifts were 0.32 V off, where 0.25 was allowed and predicting no change gives 0.44. That supports a large change's direction, and not its size. The other quantities are unchecked. Measured with Sc alone, in other stacks: −0.05 V for a whole film of its oxide, with fixed charge taken out (Adachi et al., ECS Transactions 11(4), 157, 2007). Measured with Y alone, in other stacks: −0.14 V for 0.1 nm of its oxide, and −0.22 V for 0.7 nm (Zheng et al., IEEE Transactions on Electron Devices, 2022).", "limits": "There is no silicon channel, gate metal or fixed charge, and the layer was put at the interface by hand. The potentials have no explicit long-range electrostatics. PET-MAD's energies favour large dipoles more than r²SCAN's do, so it probably exaggerates differences between layers. The slab's free faces can set its gap. The melt's height is fixed by an assumed volume for each oxide, which the added thickness mostly repeats.", "note": "This is one small glass. Its step scatters from glass to glass by 0.6 to 1.2 V, depending on the layer, so only the mean of many is a prediction. A state's shares are as the DFT code divides it among the atoms, and another division would give other shares.", "zero_of_the_shifts": "The blank only adds HfO₂ to HfO₂, which should shift nothing, yet its vacuum step lies 0.26 ± 0.05 V from that of the stack with no layer, for an unknown cause. So the zero of these shifts is unsure by about that much, and those from the blank were mostly more negative than the measured ones.", "threshold_shift_of_all_cells_V": {"mean": -0.371, "standard_error": 0.071, "cells": 128, "mean_from_the_stack_with_no_layer": -0.106}, "r2SCAN": {"vacuum_step_hafnia_less_silica_eV": -0.704, "slab_gap_eV": 4.281, "highest_filled_state_shares": {"O": 0.95, "Si": 0.0, "Hf": 0.04, "Y": 0.0, "Sc": 0.0}, "lowest_empty_state_shares": {"O": 0.61, "Si": 0.28, "Hf": 0.02, "Y": 0.04, "Sc": 0.05}, "threshold_shift_V": -0.866, "largest_force_left_eV_per_angstrom": 0.652, "dopants": {"Sc": {"effective_coordination_number": 5.04, "oxygen_bond_angstrom": 2.052, "share_of_its_oxygens_on_Si": 0.36, "share_of_its_oxygens_on_Hf": 0.55}, "Y": {"effective_coordination_number": 5.34, "oxygen_bond_angstrom": 2.273, "share_of_its_oxygens_on_Si": 0.4, "share_of_its_oxygens_on_Hf": 0.68}}, "Si_O_Si_bridges": 40, "oxygens_on_one_Si": 15, "O_O_bonds": 0}, "structure_from_the_learned_potentials": {"cell_angstrom": [10.5, 10.5, 29.0], "elements": "O Si Si O O Si Si O O Si O O O O O O Si Si O O O O O Si O O O O O Si O O Si Si Si O O O O O Si O Si O O Si O Si O O O O O O Si Si Si O Si O Si O O O O O Si Si Si O O O O O O O Hf O O Hf Hf O Hf O Hf O O Hf O O O Hf O O Hf O Hf O O Hf O O O O Hf O O O Hf Hf O O O Hf O Hf O Hf O O O Hf O Hf O Hf O O O Hf O O Hf O O Hf O Hf O O O Hf O O O Y Sc O O O O Y O O O O Y Sc O Y Y Y O O", "tags": "01110110100100100000110011110000010110001101001101000110001101001101100012212112121121211212222111121122221221122221211121122112121112212211212211111111111111111111", "positions_angstrom": [[3.617, 1.126, 7.373], [0.401, 2.157, 11.433], [8.305, 0.862, 11.953], [8.179, 0.77, 10.326], [2.63, 7.328, 5.547], [1.576, 5.162, 11.729], [3.116, 1.243, 11.376], [6.095, 4.151, 5.784], [8.753, 10.004, 12.698], [1.507, 3.139, 6.17], [9.418, 0.23, 6.001], [2.07, 8.344, 10.03], [2.141, 4.634, 5.93], [0.182, 6.115, 5.993], [6.052, 2.825, 10.168], [10.441, 2.784, 5.837], [6.279, 2.517, 5.974], [1.749, 6.162, 6.323], [7.219, 9.412, 6.852], [8.988, 1.961, 7.924], [3.55, 10.216, 11.325], [0.749, 5.89, 10.451], [2.459, 2.173, 5.273], [8.832, 9.543, 6.953], [0.899, 3.664, 11.539], [3.696, 7.247, 16.834], [6.416, 6.561, 13.557], [4.087, 2.715, 19.825], [9.32, 8.074, 6.557], [2.61, 7.685, 8.642], [4.846, 8.746, 6.314], [6.202, 2.205, 7.573], [6.778, 5.261, 6.774], [9.275, 1.532, 16.004], [9.443, 6.507, 6.929], [0.093, 1.509, 9.959], [6.888, 1.553, 12.4], [1.699, 2.822, 7.764], [9.465, 6.393, 8.56], [7.808, 2.2, 5.522], [9.916, 6.817, 15.622], [4.358, 7.899, 11.263], [3.26, 8.761, 6.09], [0.955, 6.35, 15.851], [5.09, 1.649, 5.257], [9.194, 1.832, 6.299], [2.82, 1.728, 9.881], [2.932, 8.729, 11.378], [9.324, 9.931, 8.452], [8.977, 7.198, 11.196], [3.969, 6.852, 8.956], [2.619, 8.9, 7.568], [6.53, 4.688, 8.274], [1.97, 8.62, 12.669], [5.816, 2.655, 11.775], [3.077, 2.262, 8.4], [6.088, 8.315, 7.22], [6.265, 6.781, 6.729], [9.858, 6.548, 10.111], [3.16, 5.167, 11.568], [3.602, 1.123, 5.743], [4.301, 2.083, 12.058], [8.343, 5.433, 6.43], [1.749, 6.509, 7.93], [9.54, 1.926, 12.293], [9.62, 1.274, 17.618], [5.746, 3.326, 8.651], [9.284, 0.924, 9.153], [5.204, 7.332, 9.889], [5.972, 8.356, 8.852], [3.092, 10.142, 5.24], [4.138, 3.494, 8.501], [4.236, 9.359, 18.853], [0.282, 7.873, 21.737], [0.331, 9.624, 23.691], [9.606, 9.484, 18.983], [1.697, 9.623, 22.216], [1.903, 0.76, 18.066], [6.9, 0.86, 17.85], [6.946, 2.616, 22.235], [3.011, 9.248, 17.125], [5.534, 0.871, 21.746], [8.064, 2.601, 18.403], [9.122, 4.372, 18.178], [9.537, 4.367, 23.327], [1.45, 4.313, 18.11], [8.39, 9.62, 23.757], [0.076, 4.334, 19.611], [8.268, 0.296, 15.601], [8.057, 4.366, 21.948], [6.682, 7.68, 17.975], [6.946, 6.117, 22.235], [3.132, 9.621, 23.751], [8.391, 6.12, 23.757], [1.696, 2.622, 22.214], [6.624, 9.538, 20.131], [5.481, 7.959, 19.597], [4.656, 9.498, 15.969], [0.088, 1.41, 15.097], [6.949, 9.618, 22.23], [1.356, 9.659, 20.191], [4.392, 1.882, 17.247], [5.576, 2.616, 23.707], [5.53, 4.366, 21.748], [1.696, 6.123, 22.216], [2.812, 7.873, 21.932], [9.436, 6.361, 19.662], [8.06, 7.868, 21.943], [9.536, 7.869, 23.326], [2.623, 6.091, 18.24], [6.714, 6.048, 20.064], [5.531, 7.862, 21.748], [8.39, 2.616, 23.76], [9.538, 0.87, 23.326], [5.576, 6.115, 23.707], [1.999, 7.279, 14.347], [0.28, 4.372, 21.735], [5.252, 4.396, 19.683], [5.842, 2.808, 15.033], [1.642, 7.933, 18.144], [0.333, 2.622, 23.692], [2.751, 2.634, 18.347], [6.73, 2.667, 20.053], [4.279, 4.37, 23.329], [5.575, 9.619, 23.698], [7.952, 6.025, 18.382], [1.443, 2.578, 20.013], [2.814, 0.87, 21.93], [9.486, 2.474, 19.815], [4.279, 7.869, 23.329], [1.456, 6.075, 20.029], [9.164, 7.21, 17.034], [0.299, 0.772, 19.418], [2.81, 4.375, 21.933], [0.332, 6.12, 23.693], [0.283, 7.981, 19.631], [0.285, 0.876, 21.735], [4.28, 0.869, 23.327], [10.078, 8.162, 14.607], [4.169, 6.261, 19.574], [8.063, 0.869, 21.94], [5.421, 7.397, 15.422], [3.133, 2.622, 23.743], [3.133, 6.123, 23.748], [6.032, 5.528, 15.914], [5.363, 0.818, 19.482], [5.246, 3.787, 16.6], [6.59, 4.239, 18.113], [1.627, 1.258, 12.138], [8.918, 5.928, 14.701], [7.074, 8.508, 15.243], [8.182, 7.83, 13.369], [1.922, 9.164, 15.362], [3.906, 6.882, 14.073], [1.17, 5.922, 13.086], [3.886, 4.435, 17.887], [5.968, 0.785, 15.787], [4.948, 5.879, 12.289], [6.02, 4.06, 12.532], [0.447, 10.165, 13.976], [7.272, 4.46, 14.415], [8.119, 9.331, 17.305], [6.036, 6.221, 10.624], [8.353, 2.875, 16.09]]}, "structure_after_r2SCAN": {"cell_angstrom": [10.5, 10.5, 29.0], "elements": "O Si Si O O Si Si O O Si O O O O O O Si Si O O O O O Si O O O O O Si O O Si Si Si O O O O O Si O Si O O Si O Si O O O O O O Si Si Si O Si O Si O O O O O Si Si Si O O O O O O O Hf O O Hf Hf O Hf O Hf O O Hf O O O Hf O O Hf O Hf O O Hf O O O O Hf O O O Hf Hf O O O Hf O Hf O Hf O O O Hf O Hf O Hf O O O Hf O O Hf O O Hf O Hf O O O Hf O O O Y Sc O O O O Y O O O O Y Sc O Y Y Y O O", "tags": "01110110100100100000110011110000010110001101001101000110001101001101100012212112121121211212222111121122221221122221211121122112121112212211212211111111111111111111", "positions_angstrom": [[3.617, 1.126, 7.373], [0.338, 2.066, 11.43], [8.211, 0.781, 11.843], [8.081, 0.804, 10.226], [2.63, 7.328, 5.547], [1.593, 5.022, 11.683], [3.049, 1.162, 11.348], [6.095, 4.151, 5.784], [8.603, 9.873, 12.483], [1.507, 3.139, 6.17], [9.418, 0.23, 6.001], [2.064, 8.321, 10.027], [2.141, 4.634, 5.93], [0.182, 6.115, 5.993], [6.019, 2.754, 10.135], [10.441, 2.784, 5.837], [6.279, 2.517, 5.974], [1.749, 6.162, 6.323], [7.219, 9.412, 6.852], [8.988, 1.961, 7.924], [3.501, 10.14, 11.383], [0.754, 5.824, 10.45], [2.459, 2.173, 5.273], [8.832, 9.543, 6.953], [0.815, 3.576, 11.487], [3.296, 6.835, 16.212], [6.364, 6.517, 13.464], [3.806, 2.386, 19.328], [9.32, 8.074, 6.557], [2.61, 7.685, 8.642], [4.846, 8.746, 6.314], [6.202, 2.205, 7.573], [6.778, 5.261, 6.774], [9.481, 1.276, 15.678], [9.443, 6.507, 6.929], [0.064, 1.422, 9.953], [6.806, 1.453, 12.335], [1.699, 2.822, 7.764], [9.465, 6.393, 8.56], [7.808, 2.2, 5.522], [9.805, 6.474, 15.349], [4.365, 7.86, 11.24], [3.26, 8.761, 6.09], [0.816, 6.021, 15.778], [5.09, 1.649, 5.257], [9.194, 1.832, 6.299], [2.816, 1.641, 9.842], [2.913, 8.636, 11.402], [9.324, 9.931, 8.452], [8.96, 7.114, 11.157], [3.969, 6.852, 8.956], [2.619, 8.9, 7.568], [6.53, 4.688, 8.274], [1.946, 8.438, 12.656], [5.739, 2.561, 11.722], [3.077, 2.262, 8.4], [6.088, 8.315, 7.22], [6.265, 6.781, 6.729], [9.875, 6.482, 10.099], [3.162, 4.993, 11.422], [3.602, 1.123, 5.743], [4.23, 2.016, 12.026], [8.343, 5.433, 6.43], [1.749, 6.509, 7.93], [9.451, 1.816, 12.252], [9.585, 1.179, 17.322], [5.746, 3.326, 8.651], [9.254, 0.911, 9.133], [5.21, 7.325, 9.876], [5.972, 8.356, 8.852], [3.092, 10.142, 5.24], [4.138, 3.494, 8.501], [3.958, 9.038, 18.532], [0.009, 7.507, 21.234], [0.058, 9.258, 23.188], [9.332, 9.23, 18.601], [1.424, 9.256, 21.714], [1.698, 0.375, 17.673], [6.743, 0.505, 17.282], [6.672, 2.249, 21.732], [2.632, 9.11, 16.954], [5.261, 0.504, 21.244], [7.805, 2.256, 17.965], [8.781, 4.034, 17.638], [9.264, 4.0, 22.824], [1.083, 3.904, 17.61], [8.116, 9.254, 23.254], [-0.267, 4.016, 19.123], [9.032, -0.279, 15.306], [7.784, 3.999, 21.445], [6.296, 7.32, 17.376], [6.672, 5.75, 21.732], [2.859, 9.254, 23.248], [8.118, 5.754, 23.254], [1.423, 2.255, 21.711], [6.402, 9.159, 19.601], [5.2, 7.601, 19.121], [4.278, 9.187, 15.74], [0.357, 1.443, 14.862], [6.676, 9.251, 21.727], [1.094, 9.295, 19.712], [4.14, 1.516, 16.802], [5.302, 2.25, 23.204], [5.257, 3.999, 21.246], [1.422, 5.756, 21.713], [2.538, 7.506, 21.43], [9.098, 5.984, 19.166], [7.787, 7.501, 21.44], [9.262, 7.502, 22.824], [2.198, 5.726, 17.612], [6.416, 5.71, 19.543], [5.258, 7.495, 21.245], [8.117, 2.249, 23.257], [9.265, 0.503, 22.822], [5.303, 5.748, 23.204], [2.017, 7.089, 14.344], [0.007, 4.005, 21.232], [4.896, 4.108, 19.191], [5.661, 2.471, 14.696], [1.409, 7.651, 17.775], [0.06, 2.255, 23.189], [2.452, 2.298, 17.872], [6.474, 2.235, 19.569], [4.006, 4.003, 22.826], [5.302, 9.252, 23.195], [7.618, 5.669, 17.852], [1.172, 2.224, 19.534], [2.541, 0.504, 21.428], [9.152, 2.226, 19.46], [4.006, 7.502, 22.826], [1.134, 5.718, 19.491], [8.933, 6.949, 16.686], [0.03, 0.453, 19.07], [2.537, 4.008, 21.43], [0.058, 5.754, 23.19], [-0.046, 7.635, 19.161], [0.012, 0.509, 21.232], [4.007, 0.502, 22.824], [9.994, 7.756, 14.308], [3.869, 5.934, 18.978], [7.789, 0.502, 21.437], [5.309, 7.205, 15.205], [2.86, 2.255, 23.24], [2.86, 5.757, 23.245], [5.957, 5.218, 15.606], [5.145, 0.486, 18.996], [4.925, 3.517, 16.105], [6.25, 3.817, 17.671], [1.569, 1.182, 12.095], [8.838, 5.524, 14.49], [6.745, 8.695, 14.938], [8.062, 7.743, 13.155], [1.624, 8.955, 15.23], [3.889, 6.755, 13.767], [1.24, 5.686, 13.09], [3.518, 4.08, 17.381], [5.549, 0.415, 15.388], [4.918, 5.79, 12.206], [5.98, 3.979, 12.429], [0.25, 9.962, 13.917], [7.296, 4.038, 14.245], [7.926, 9.068, 16.884], [6.064, 6.208, 10.569], [8.274, 2.368, 15.533]]}, "run_times": ["melt and quench of 2 cells with the learned potential PET-MAD, 64 runs (164 atoms): 2,374 to 6,176 s each on 4 vCPUs (AMD EPYC, Intel Xeon).", "r²SCAN relaxation, 128 runs (164 atoms): 116 to 1,543 s each on 16 vCPUs (AMD EPYC, Intel Xeon).", "HSE06 single point, 4 runs (164 atoms): 417 to 856 s each on 16 vCPUs (AMD EPYC, Intel Xeon)."]}